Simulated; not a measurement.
{"step": "CH3CH2I* → C2H5* + I*", "covered_by": "Me-amd*, 4 in the cell, or 2.5 a nm²", "abbreviations": {"Me-amd": "N,N'-dimethylacetamidinate, C4H9N2"}, "face": "Rh(111)", "about": "Part of a network of reactions for the thermal atomic layer deposition of Rh on itself. The slab was cut from the crystal at rev-vdW-DF2's lattice (a = 3.811 Å), and is 6.6 Å thick, with its lowest 50% of atoms held. In rev-vdW-DF2's tests of this slab with Cl, CO and an adatom, a finer k-mesh than the energies' moved an energy of adsorption by up to 0.01 eV (0.6%), a wider cell (where the site was the same) by 0.04 eV (2.1%), and more held layers by 0.06 eV (3.0%), where the percentages are of those energies' mean size. The clean slab has no moment in rev-vdW-DF2, but r²SCAN+rVV10 has a magnetic state that is 3 meV an atom lower, which isn't used.", "method": "Plane-wave PAW DFT in our DFT code. rev-vdW-DF2 made the structures and vibrations, from starts that learned potentials proposed, and r²SCAN+rVV10, optB88-vdW and RPBE are single points on those structures. optB88-vdW is close kin to rev-vdW-DF2, so their agreement shows little. RPBE has no dispersion, so it binds large fragments too weakly, to the slab and to each other. A star marks what is adsorbed. Energies are electronic, with no zero-point energy unless they say so. PET-MAD ran with D3 dispersion. The slab is Rh100, with its lowest 50 atoms held, in a cell of 1.57 nm² by 25 Å, with a dipole correction. Its k-mesh is 2×2 shifted for structures and 3×3 for energies, which are extrapolated from a Gaussian smearing of 0.2 eV. Each energy had a search for lower electronic states. rev-vdW-DF2's also tested for a magnet, and the other methods have spin only where it found one. In a bond or a structure the slab's atoms are marked (s) and the layer's (l), and z is from the slab's highest atom under the layer alone. Atoms count as bonded within 1.22 times the sum of their covalent radii plus 0.1 Å, and hollows of different stacking aren't told apart. Wavenumbers are with the slab held still, so by the reduced mass the stretch of a bond to one of its atoms is too low, by up to about half where that atom is much the lighter. The layer is held still too, so the stretch of a heavy atom's bond to one of its light atoms can be several times too low. The layer's copies are spectators, and whatever the equation names is added to them. Every structure has that same count, which stay whole on the slab but are arranged anew, and its energy is taken against the layer alone, as its own search arranged it, which needn't be the lowest way. What is added can squeeze the spectators into the rest of a small cell, which can cost more than on a wide face at this coverage. Only a metal atom that is added, bare or in a complex, may bond to spectators, and not if one of its ligands is their like. Any other bond to one counts as another species, and so as another step. Whether such a layer would form, or last at a process's temperature, isn't tested here. Each reactant and product is at its lowest found, in a cell of its own with the whole layer.", "the_layer_alone_in_rev-vdW-DF2": {"copies_by_their_bonds": {"N to 1 Rh (×2)": 4}}, "search": "The learned potential PET-MAD began 18 scans and 40 guesses with the bonds half made, tried tops in 112 further arrangements of the spectators, and refined the lowest. DFT tried 2 of its lowest paths, and a lower one may exist. Moves between sites, of the spectators too, are taken to be faster than the step.", "known_errors": ["Against 15 barriers of small molecules on Ru, Rh, Ir and NiAl, derived from measurements (three are those of functionals that match molecular beams, one of them RPBE), the mean absolute error was 0.41 eV (46% of the mean size) in rev-vdW-DF2, 0.50 (55%) in r²SCAN+rVV10, 0.35 (39%) in optB88-vdW and 0.16 (18%) in RPBE. On average rev-vdW-DF2 put the 7 from the gas 0.56 eV (77%) too low, the 5 splittings on the surface 0.29 eV (31%) too low and the 3 recombinations 0.28 eV (22%) too high. In rev-vdW-DF2, 29 differences between them of over 0.2 eV (0.87 on average) were 58% off, and 86% had the right sign. So rev-vdW-DF2 missed our pass mark (0.2 eV and 25%, with differences under 50% off and 85% right in sign). RPBE met it. Trends between faces are barely tested. No measured case had a halogen, a precursor or a large ligand, or was on Mo or a silicide.", "That check is of clean faces. Among spectators only two values were checked, water's binding among O on Ru and CO's barrier to burning among O on Rh (with 0.44 of a layer, against the measured 0.5), and the mean absolute error was 0.18 eV (20% of the mean size) in rev-vdW-DF2, 0.33 (37%) in r²SCAN+rVV10, 0.18 (21%) in optB88-vdW and 0.27 (30%) in RPBE. These are too few for a pass.", "A lower arrangement may exist. A fragment that is no step's reactant has seldom had such a start.", "Of 161 random states and tops on covered faces, a search twice as long from another seed found one lower by over 0.1 eV for 29 (18%), by 1.12 eV at most, and only a higher one for 25. It found one for 1 of the 2 that had none.", "In 14 random cases with no spin in the narrower cells, VASP's r²SCAN+rVV10 gave the saddles' heights over their two ends within 0.008 eV of this program's on average (1.0% of their mean size), and 0.04 eV at worst."], "outcome": "The top is a saddle that was converged on DFT's forces, with a negative curvature along its mode. DFT relaxations from its two sides gave the structures before and after it. Those could stop at 0.05 eV/Å, so either may be a shelf and no true minimum.", "top_above_the_reactants_eV": {"covered": {"rev-vdW-DF2": 0.37, "optB88-vdW": 0.38, "RPBE": 0.85}, "clean": {"rev-vdW-DF2": 0.39, "r²SCAN+rVV10": 0.39, "optB88-vdW": 0.4, "RPBE": 0.54}}, "top_above_the_free_molecule_eV": {"covered": {"rev-vdW-DF2": -0.66, "r²SCAN+rVV10": -0.94, "optB88-vdW": -0.72, "RPBE": 1.32, "range": "2.26 eV, 248% of their mean size (0.28 eV without RPBE)", "signs": "differ, but only by RPBE's"}, "clean": {"rev-vdW-DF2": -0.95, "r²SCAN+rVV10": -1.18, "optB88-vdW": -0.92, "RPBE": 0.22}}, "top_above_the_products_eV": {"covered": {"rev-vdW-DF2": 1.87, "r²SCAN+rVV10": 2.03, "optB88-vdW": 1.89, "RPBE": 2.04, "range": "0.17 eV, 9% of their mean size (0.16 eV without RPBE)"}, "clean": {"rev-vdW-DF2": 1.6, "r²SCAN+rVV10": 1.79, "optB88-vdW": 1.61, "RPBE": 1.55}}, "reaction_energy_eV": {"covered": {"rev-vdW-DF2": -1.5, "r²SCAN+rVV10": -1.73, "optB88-vdW": -1.51, "RPBE": -1.19, "range": "0.54 eV, 36% of their mean size (0.23 eV without RPBE)", "signs": "agree"}, "clean": {"rev-vdW-DF2": -1.21, "r²SCAN+rVV10": -1.4, "optB88-vdW": -1.21, "RPBE": -1.01}}, "rise_of_the_top_from_the_clean_face_eV": {"rev-vdW-DF2": 0.29, "r²SCAN+rVV10": 0.24, "optB88-vdW": 0.21, "RPBE": 1.09, "range": "0.88 eV, 192% of their mean size (0.08 eV without RPBE)", "signs": "agree"}, "rates": {"about": "By transition-state theory, at kT/h over the highest in free energy of the top and the two sides, with no tunnelling, diffusion or count of equivalent paths. Where two fragments meet, a constant is per site, and is to be multiplied by both coverages. The adsorbate's atoms vibrate harmonically on a rigid slab, with imaginary modes and those under 50 cm⁻¹ raised to that, which understates the entropy of what is loosely bound. They leave out the layer's own vibrations and the entropy of its arrangements.", "°C": [200, 300, 400], "forward": {"rev-vdW-DF2_zero_point_change_to_the_top_eV": -0.06, "rev-vdW-DF2_prefactor_over_the_top_at_300_°C_per_s": "9.0e+11", "log10_rate_constant_per_s": {"rev-vdW-DF2": [8.7, 9.3, 9.7], "r²SCAN+rVV10": [9.3, 9.8, 10.2], "optB88-vdW": [8.6, 9.2, 9.6], "RPBE": [3.6, 5.1, 6.1], "range": [5.7, 4.7, 4.1], "range_without_RPBE": [0.7, 0.6, 0.6]}}, "backward": {"rev-vdW-DF2_zero_point_change_to_the_top_eV": -0.02, "rev-vdW-DF2_prefactor_over_the_top_at_300_°C_per_s": "2.8e+12", "log10_rate_constant_per_s": {"rev-vdW-DF2": [-7.3, -3.8, -1.4], "r²SCAN+rVV10": [-9.0, -5.2, -2.5], "optB88-vdW": [-7.5, -4.0, -1.5], "RPBE": [-9.0, -5.3, -2.6], "range": [1.7, 1.5, 1.2], "range_without_RPBE": [1.7, 1.4, 1.1]}}, "from_the_gas": {"about": "Of an ideal gas that is trapped at every collision, and then either leaves or takes this step, on 15 sites a nm². It assumes a free way to where the path begins, which may be a ready hole in the layer, so the real chance may be orders of magnitude lower.", "collisions_per_site_and_s_at_10_Pa": [6500.0, 5900.0, 5400.0], "log10_chance_per_collision_if_the_way_in_is_free": {"rev-vdW-DF2": [0.0, 0.0, 0.0], "r²SCAN+rVV10": [0.0, 0.0, 0.0], "optB88-vdW": [0.0, 0.0, 0.0], "RPBE": [-18.1, -15.5, -13.7], "range": [18.1, 15.5, 13.7], "range_without_RPBE": [0.0, 0.0, 0.0]}}}, "in_rev-vdW-DF2": {"apart": {"CH3CH2I*": "I to 3 Rh", "C2H5*": "C to 1 Rh", "I*": "I to 3 Rh"}, "along_the_path": {"before": {"eV_against_the_top_on_the_structures_mesh": -0.45, "parting_C5–I8_Å": 2.28, "bonded": "I to 3 Rh"}, "top": {"eV_against_the_top_on_the_structures_mesh": 0.0, "parting_C5–I8_Å": 2.8, "bonded": "I to 3 Rh"}, "after": {"eV_against_the_top_on_the_structures_mesh": -1.26, "parting_C5–I8_Å": 3.45, "bonded": "C to 1 Rh; I to 3 Rh"}}, "at_the_top": {"bonds_to_the_slab_Å": {"I8–Rh(s)": [2.61, 2.62, 2.77]}, "own_bonds_Å": {"C1–H2": 1.1, "C1–H3": 1.11, "C1–H4": 1.11, "C1–C5": 1.49, "C5–H6": 1.1, "C5–H7": 1.09}, "bader_charge_e": -0.04, "bader_charges_e": {"C1": 0.03, "H2": -0.02, "H3": -0.01, "H4": 0.03, "C5": -0.15, "H6": 0.04, "H7": -0.0, "I8": 0.05}, "work_function_eV": {"the_layer_alone": 3.09, "with_it": 3.08}, "wavenumbers_cm-1": "275i 72 92 95 114 137 161 197 244 477 741 805 950 1054 1166 1335 1397 1404 1410 2849 2892 2957 2968 3083", "to_the_nearest_spectators_Å": ["H3–H(l) 2.21", "H6–N(l) 2.55", "I8–N(l) 3.39"], "structure_Å": "C1 0.00 0.00 3.38; H2 0.92 0.36 3.88; H3 -0.54 -0.64 4.11; H4 0.30 -0.65 2.55; C5 -0.86 1.11 2.90; H6 -1.72 0.84 2.27; H7 -1.06 1.95 3.57; I8 1.25 2.73 2.01; Rh(s) 1.44 1.26 -0.13; Rh(s) 0.04 3.65 -0.12; Rh(s) 2.81 3.66 -0.08; H(l) -1.85 -2.38 3.75; N(l) -4.24 1.17 2.06; N(l) 1.27 6.13 2.04"}}, "notes": ["Some of the clean face's values are from a cell of another width.", "In RPBE the reactant lies above the free molecule at this structure, so barriers and rates from that state mean little there."], "doubts": ["The barrier to getting through the layer from the gas has no estimate here, and may be what limits this step."], "run_times": ["a search for a fragment's layers with the learned potential PET-MAD (220 atoms): 6,507 s on 16 vCPUs (AMD EPYC).", "anneals by molecular dynamics, and relaxations with a learned potential, and not DFT (160 atoms): 91 s on one shared H100.", "relaxations with a learned potential, and not DFT (160 atoms): 2 s on one shared H100.", "rev-vdW-DF2 relaxation of a slab in our DFT code, 4 runs (160 atoms): 304 to 665 s each on 16 vCPUs (AMD EPYC).", "rev-vdW-DF2 single point on a slab in our DFT code, with a search for lower electronic states, 3 runs (160 to 168 atoms): 145 to 1,406 s each on 16 vCPUs (AMD EPYC, Intel Xeon).", "a search for a fragment's poses with the learned potential PET-MAD (108 atoms): 525 s on 16 vCPUs (Intel Xeon).", "a search for a step's saddles with the learned potential PET-MAD, 2 runs (108 to 168 atoms): 1,770 to 3,154 s each on 16 vCPUs (AMD EPYC).", "a search for a fragment's poses among spectators with the learned potential PET-MAD (168 atoms): 943 s on 16 vCPUs (AMD EPYC).", "rev-vdW-DF2 search for a saddle and its ends in our DFT code, with the learned potential PET-MAD choosing the steps (168 atoms): 1,780 s on 16 vCPUs (AMD EPYC).", "r²SCAN+rVV10 single point on a slab in our DFT code, with a search for lower electronic states, 2 runs (160 to 168 atoms): 426 to 1,545 s each on 16 vCPUs (AMD EPYC, Intel Xeon).", "optB88-vdW single point on a slab in our DFT code, with a search for lower electronic states, 2 runs (160 to 168 atoms): 123 to 404 s each on 16 vCPUs (AMD EPYC, Intel Xeon).", "RPBE single point on a slab in our DFT code, with a search for lower electronic states, 2 runs (160 to 168 atoms): 175 to 284 s each on 16 vCPUs (AMD EPYC, Intel Xeon).", "rev-vdW-DF2 force constants of an adsorbate by finite differences in our DFT code, 2 runs (168 atoms): 817 to 2,893 s each on 16 vCPUs (AMD EPYC, Intel Xeon)."]}